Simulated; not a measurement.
{"formula": "RbMgInBr6", "space_group": "P-31c", "property": "orbital make-up of the electronic states", "method": {"name": "r²SCAN+rVV10, with Löwdin's projections of the states", "program": "our DFT code", "known_error": "In our tests on 61 crystals, our DFT code and VASP agreed within 0.05 eV on a centre and 1 point on a share nine times in ten, but another choice of orbitals often changes a share by 10 to 60% of itself, and typically moves a centre by 0.1 eV, or by 0.3 for an early metal's d and 0.7 for a metal's p."}, "notes": ["Our DFT code projects the states on free atoms' orbitals, made orthogonal by Löwdin's method, and our own script averages over energy, so counts and shares are approximate.", "A shell's centre is the mean energy of the middle 80% of its filled states, over all its element's atoms, and its marks are the means around their 10% and 90% points. Its count includes its share of the bonds, so a formally empty shell has one too.", "Energies are from the valence-band top, and states are counted down to −17 eV. A shell may have gaps between its marks, so its centre is a mean and needn't be a level. Weight in a distant band can pull a mark far out, and the centre too.", "The shares of the highest filled and the lowest empty state are means over any states that are degenerate with them. Those within 0.3 eV can differ, since a flatter band nearby can outweigh that state.", "The rest of the states lies in shells that aren't named, such as most elements' outer s, or in no orbital, as between the atoms. Most metals' empty p shells aren't projected on, so their neighbours' counts and shares take in part of that weight.", "These states are calculated without spin–orbit coupling, which would split Br 4p, In 5p and Rb 4p.", "The remaining notes are on the crystal's structure and ground state.", "The gap of a halide in r²SCAN+rVV10 is typically 25 to 35% too narrow, by our tests."], "structure": {"cell": {"a": 6.895, "c": 15.059}, "sites": [["Rb", "2b", 0, 0, 0], ["Mg", "2c", "1/3", "2/3", 0.25], ["In", "2d", "2/3", "1/3", 0.25], ["Br", "12i", 0.0019, 0.3686, 0.1475]], "relaxed_in": "r²SCAN+rVV10", "starting_structure": "a calculated one from the Alexandria database"}, "values": {"filled_shells": {"Rb 4p": {"electrons_per_atom": 6.0, "centre_eV": -8.91, "lower_mark_eV": -8.9, "upper_mark_eV": -8.9}, "In 5s": {"electrons_per_atom": 0.9, "centre_eV": -5.35, "lower_mark_eV": -13.5, "upper_mark_eV": -4.5}, "In 5p": {"electrons_per_atom": 1.5, "centre_eV": null, "lower_mark_eV": null, "upper_mark_eV": -1.8}, "Br 4p": {"electrons_per_atom": 5.5, "centre_eV": -1.09, "lower_mark_eV": -2.8, "upper_mark_eV": -0.2}}, "shares_within_0.3_eV_of_the_valence_band_top_percent": {"Br 4p": 99, "the rest": 1}, "shares_within_0.3_eV_of_the_conduction_band_bottom_percent": {"In 5s": 48, "Br 4p": 40, "the rest": 12}, "shares_of_the_highest_filled_state_percent": {"Br 4p": 99, "the rest": 1}, "shares_of_the_lowest_empty_state_percent": {"In 5s": 43, "Br 4p": 31, "the rest": 26}}, "ground_state": {"method": "r²SCAN+rVV10", "program": "our DFT code", "energy_above_hull_meV_per_atom": 25, "magnetic_order": "none"}, "notes_on_the_results": {"notes": ["Part of In 5p lies far down, among the s bands, which pull its lower mark down to −13.5 eV, and can pull its centre too, which comes out at −6.11 eV, so neither is given as a value.", "The highest energy at which Rb 4p holds most of the states is −8.85 eV, and the next band begins 4.20 eV above that."]}, "run_times": {"this_property": ["Our DFT code, r²SCAN+rVV10 single point with density of states (18 atoms, 75 k-points, 400-point k-mesh for the density of states): 37 s on 16 vCPUs (Intel Xeon)."]}}